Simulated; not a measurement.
{"series": "Permittivity and gap: rutile TiO₂ with 2 Al for Ti and 1 O vacancy in 16 formula units, in the lowest arrangement found, as a (hkl) film clamped to the lattice of SnO₂", "what_changes": "the film's plane", "about": "These values are gathered from the members' own records, and the series may have further members that aren't given here. A pair of members is compared in the methods that have both. The methods disagree on it if two put it in opposite orders, each by more than any stated margin, and it's otherwise too close to tell if one is within that margin. Signs are counted likewise. A percentage is null where the mean size is within the margin. Agreement between methods doesn't show that they're right.", "quantities": [{"quantity": "1000 over the static permittivity normal to the film", "methods_and_checks": ["DFT in VASP at 0 K, in small ordered cells, from structures that the learned potential PET-MAD proposed. Each functional has its own relaxations. A ferroelectric cell's permittivity is that of one frozen domain. So a dopant or strain that makes it more polar can lower it here, and yet raise it at room temperature, by bringing the Curie point nearer. No such permittivity has a check against measurements. Of the checks against measurements that bear on such cells, r²SCAN+rVV10 passed 1 and missed 4, as the members' records say. It missed the check of changes with doping and alloying. A doped cell is one arrangement in one shape of cell, either of which can decide the sign of a change. Undoped rutile TiO₂ is much too soft here. Its permittivity in r²SCAN+rVV10 is about 270 along a and 440 along c, against a measured 90 and 167 at room temperature, and 115 and 251 at 4 K (Samara and Peercy). So it probably turns polar too readily with strain or dopants. In PBEsol even the stress-free crystal distorts, by its vibration at (½, ½, ¼), which the real one doesn't."], "members": [{"note": "Its own record lists a doubt."}, {"note": "By formal charges, its ions' shifts give a polarisation in µC/cm² of 7.9 in r²SCAN+rVV10, 8.9 in PBEsol and 6.6 in the LDA. Its own record lists a doubt."}]}, {"quantity": "1000 over the mean static permittivity", "methods_and_checks": ["DFT in VASP at 0 K, in small ordered cells, from structures that the learned potential PET-MAD proposed. Each functional has its own relaxations. A ferroelectric cell's permittivity is that of one frozen domain. So a dopant or strain that makes it more polar can lower it here, and yet raise it at room temperature, by bringing the Curie point nearer. No such permittivity has a check against measurements. Of the checks against measurements that bear on such cells, r²SCAN+rVV10 passed 1 and missed 4, as the members' records say. It missed the check of changes with doping and alloying. A doped cell is one arrangement in one shape of cell, either of which can decide the sign of a change. Undoped rutile TiO₂ is much too soft here. Its permittivity in r²SCAN+rVV10 is about 270 along a and 440 along c, against a measured 90 and 167 at room temperature, and 115 and 251 at 4 K (Samara and Peercy). So it probably turns polar too readily with strain or dopants. In PBEsol even the stress-free crystal distorts, by its vibration at (½, ½, ¼), which the real one doesn't."], "members": [{"note": "Its own record lists a doubt."}, {"note": "By formal charges, its ions' shifts give a polarisation in µC/cm² of 7.9 in r²SCAN+rVV10, 8.9 in PBEsol and 6.6 in the LDA. Its own record lists a doubt.", "LDA": 7.0}]}, {"quantity": "the permittivity between fields of ±1 MV/cm normal to the film", "methods_and_checks": ["DFT in VASP at 0 K, in small ordered cells, from structures that the learned potential PET-MAD proposed. Each functional has its own relaxations. Of the checks against measurements that bear on such cells, r²SCAN+rVV10 passed none and missed 1, as the members' records say. A doped cell is one arrangement in one shape of cell, either of which can decide the sign of a change."], "members": [{"note": "Its own record lists a doubt."}, {"note": "Its own record lists a doubt."}]}, {"quantity": "the gap, in eV", "methods_and_checks": ["DFT in VASP at 0 K, in small ordered cells, from structures that the learned potential PET-MAD proposed. Each functional has its own relaxations, but for the hybrids and any G₀W₀, which are on the r²SCAN+rVV10 structures. Of the checks against measurements that bear on such cells, HSE06 passed 1 and missed none, as the members' records say. A doped cell is one arrangement in one shape of cell, either of which can decide the sign of a change."], "members": [{"note": "Its own record lists a doubt.", "r²SCAN+rVV10": 2.51, "PBEsol": 2.27, "LDA": 2.13, "HSE06": 3.71, "dielectric-dependent hybrid": 3.63}, {"note": "Its own record lists a doubt.", "r²SCAN+rVV10": 2.51, "PBEsol": 2.24, "LDA": 2.09, "HSE06": 3.7, "dielectric-dependent hybrid": 3.64}]}]}